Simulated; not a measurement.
{"formula": "Co8RhS8", "space_group": "Fm-3m", "property": "magnetic moments under pressure", "method": {"name": "r²SCAN, from cells of slightly less and more volume with the shape and atoms relaxed, at 0 K", "program": "dft", "known_error": "In our tests of r²SCAN on three strongly magnetic metals, the net moment's fall with pressure was within 12% of the measured one in two of them, but three times too small in YFe₂, and in 29 crystals whose d ln m/d ln V was 1 or more, another meta-GGA found no magnetic order in half, and typically differed by a factor of two in the rest."}, "notes": ["The remaining notes are on the crystal's structure and ground state.", "r²SCAN puts the magnetic metals Cr, Fe and Co too low in energy beside many of their compounds, so this crystal's energy above the hull may be too high."], "caution": "The crystal's structure or ground state is in some doubt; see the notes after the results.", "values": {"log_moment_slope_with_log_volume": 19.0, "hydrostatic_bulk_modulus_GPa": 113}, "structure": {"cell": {"a": 9.83}, "sites": [["Co", "32f", 0.374, 0.374, 0.374], ["Rh", "4a", 0, 0, 0], ["S", "8c", 0.25, 0.25, 0.25], ["S", "24e", 0.2438, 0, 0]], "relaxed_in": "r²SCAN", "starting_structure": "a calculated one from the Materials Project"}, "ground_state": {"method": "r²SCAN", "program": "dft", "energy_above_hull_meV_per_atom": 12, "magnetic_order": "antiferromagnetic", "kind_of_order_is_decided_in_this_method": false}, "notes_on_the_results": {"notes": ["With 2% less and more volume (steps of 0.02 in ln V), and the shape and atoms relaxed, in the same magnetic order, the pressure changes by +2.42 and −2.12 GPa, which is a bulk modulus of 113 GPa.", "The integral of the spin density's size, which is 0.24 μB per atom, changes by −43.40% when squeezed and by +32.70% when stretched, so d ln m/d ln V is 19.02.", "The remaining notes are on the crystal's structure and ground state.", "The magnetic order is undecided, since the lowest states are too close to rank with confidence. DFT often gives a metal weak moments that the real one lacks, so this one's may not be real."]}, "run_times": {"this_property": ["r²SCAN relaxation in a fixed cell, 6 runs (17 atoms, 7×7×7 k-mesh, spin-polarised): from 1.8 min to 5.4 min (both of those: 3 steps) on 16 vCPUs, summing to 18 min."]}}